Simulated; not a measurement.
{"formula": "Fe2Pt9Zn", "space_group": "P4/mmm", "property": "magnetic moments under pressure", "method": {"name": "r²SCAN, from cells of slightly less and more volume with the shape and atoms relaxed, at 0 K", "program": "dft", "known_error": "In our tests of r²SCAN on three strongly magnetic metals, the net moment's fall with pressure was within 12% of the measured one in two of them, but three times too small in YFe₂, and in 29 crystals whose d ln m/d ln V was 1 or more, another meta-GGA found no magnetic order in half, and typically differed by a factor of two in the rest."}, "notes": ["The values leave out spin–orbit coupling.", "The remaining notes are on the crystal's structure and ground state.", "r²SCAN can give a metal moments that are too large, or that the real one lacks, and can choose the wrong order."], "values": {"log_moment_slope_with_log_volume": 0.32, "hydrostatic_bulk_modulus_GPa": 245}, "structure": {"cell": {"a": 3.883, "c": 11.678}, "sites": [["Fe", "2g", 0, 0, 0.3311], ["Pt", "1c", 0.5, 0.5, 0], ["Pt", "2e", 0, 0.5, 0.5], ["Pt", "2h", 0.5, 0.5, 0.3343], ["Pt", "4i", 0, 0.5, 0.1685], ["Zn", "1a", 0, 0, 0]], "relaxed_in": "r²SCAN", "starting_structure": "a calculated one from the Alexandria database"}, "ground_state": {"method": "r²SCAN", "program": "dft", "energy_above_hull_meV_per_atom": 0, "magnetic_order": "antiferromagnetic"}, "notes_on_the_results": {"notes": ["With 2% less and more volume (steps of 0.02 in ln V), and the shape and atoms relaxed, in the same magnetic order, the pressure changes by +5.15 and −4.64 GPa, which is a bulk modulus of 245 GPa. Each 1% of volume changes a by 0.33% and c by 0.34%.", "The integral of the spin density's size, which is 0.68 μB per atom, changes by −0.65% when squeezed and by +0.63% when stretched, so d ln m/d ln V is 0.32."]}, "run_times": {"this_property": ["r²SCAN relaxation in a fixed cell, 6 runs (24 atoms, 270 k-points, spin-polarised): from 69 s (2 steps) to 2.5 min (3 steps) on 16 vCPUs, summing to 11 min."]}}